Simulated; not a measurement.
{"formula": "Ni2FeTe6", "space_group": "C2/m", "property": "band gap", "method": {"name": "HSE06, without phonons or spin–orbit coupling", "program": "dft", "known_error": "In our tests HSE06 left no gap in two magnets that are measured to have one of about 1 eV or more."}, "notes": ["The calculation keeps the crystal's symmetry, so it could miss a gap that needs orbitals or charges to order, or atoms to pair.", "The remaining notes are on the crystal's structure and ground state.", "r²SCAN+rVV10 can give a metal moments that are too large, or that the real one lacks, and can choose the wrong order."], "caution": "Some of these results are doubtful; see the notes after them.", "structure": {"cell": {"a": 12.909, "b": 3.801, "c": 8.517, "beta": 96.96}, "sites": [["Ni", "4i", 0.3321, 0, 0.6683], ["Fe", "2a", 0, 0, 0], ["Te", "4i", 0.0323, 0, 0.3026], ["Te", "4i", 0.3017, 0, 0.3619], ["Te", "4i", 0.3631, 0, 0.9764]], "relaxed_in": "r²SCAN+rVV10", "starting_structure": "a calculated one from the Alexandria database"}, "values": {"band_gap_eV": 0.0}, "ground_state": {"method": "r²SCAN+rVV10", "program": "dft", "energy_above_hull_meV_per_atom": 31, "band_gap_eV": 0.0, "band_gap_with_spin_orbit_eV": 0.0, "magnetic_order": "antiferromagnetic"}, "notes_on_the_results": {"notes": ["HSE06's state is the lower of two that were found with the d or f orbitals filled differently, by 1 meV per atom."]}, "run_times": {"this_property": ["HSE06 single point with band energies, 2 runs (18 atoms, 48 k-points, bands at 12 k-points, spin-polarised): 2.0 to 2.6 min each on 32 vCPUs (AMD EPYC).", "PBEsol+U single point, 6 runs (18 atoms, 12 k-points, spin-polarised): 12 to 23 s each on 4 vCPUs (AMD EPYC), summing to 1.7 min.", "PBEsol+U search for the lowest filling of the orbitals (18 atoms, 12 k-points, spin-polarised, light settings): 3.2 min on 4 vCPUs (AMD EPYC).", "Together these used 2.8 vCPU-hours."]}}